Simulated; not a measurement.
{"formula": "Zr3FeAl3Ge2", "space_group": "P-62m", "property": "altermagnetism and spin splitting", "method": {"name": "r²SCAN", "program": "dft", "known_error": "Its classing of a given order agreed with a second analysis for all 137 antiferromagnets in our tests, so it is as sure as the calculated order and structure."}, "notes": ["The remaining notes are on the crystal's structure and ground state.", "r²SCAN puts the magnetic metals Cr, Fe and Co too low in energy beside many of their compounds, so one that has been made can seem unstable, most of all where that element is among its competing phases.", "r²SCAN can give a metal moments that are too large, or that the real one lacks, and can choose the wrong order."], "values": {"is_altermagnet": false, "largest_spin_moment_within_a_sphere_μB": 1.52}, "structure": {"cell": {"a": 6.686, "c": 3.955}, "sites": [["Zr", "3f", 0.3968, 0, 0], ["Fe", "1a", 0, 0, 0], ["Al", "3g", 0.7688, 0, 0.5], ["Ge", "2d", "1/3", "2/3", 0.5]], "relaxed_in": "r²SCAN", "starting_structure": "a calculated one from the Alexandria database"}, "ground_state": {"method": "r²SCAN", "program": "dft", "energy_above_hull_meV_per_atom": 41, "magnetic_order": "antiferromagnetic"}, "notes_on_the_results": {"notes": ["In the calculated order, spins are parallel out to 3.95 Å, and opposed in 2/3 of the Fe–Fe pairs at 6.69 Å and in 2/3 at 7.77 Å. The real crystal's pattern can be another.", "It isn't an altermagnet, since a translation takes one spin's atoms to the other's, which makes the two spins' bands the same at every k-point. None of the orders that were searched is one."]}}